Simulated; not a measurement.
{"formula": "Ru3Al2Si3", "space_group": "P-1", "property": "point defect", "of": {"defect": "interstitial Ru"}, "method": {"name": "r²SCAN supercell at one k-point, searched from several starting structures in PBEsol, corrected for its size, and set against HSE06's band edges", "program": "VASP 6.6.1, with our DFT code for the band edges and the permittivity, and pydefect 0.10.1 for the correction"}, "notes": ["Charges from +4 to −4 were calculated, in a supercell of 80 atoms whose images lie 10.5 Å apart. There, at one mean-value k-point, away from Γ, VASP relaxed 20 defect structures with PBEsol, and then, with r²SCAN, the best at each charge that the defect held. A relaxation stops, often at its first step in the second functional, once it is predicted to gain under 4 meV more in the first or 8 meV in the second, and that gain is counted. One that runs out of steps may have up to 50 meV left. The size correction (after Kumagai and Oba) uses a static permittivity of 35 to 43 by axis, from our DFT code's perturbation theory with r²SCAN. That functional gives this crystal a direct gap of only 0.19 eV, so the permittivity is a rough one, from a coarse k-mesh that avoids the points of high symmetry.", "The remaining notes are on the crystal's structure and ground state.", "In an intermetallic compound, boride, carbide or silicide of a transition metal, the gap in r²SCAN can be too wide as well as too narrow."], "caution": "Some of these results are doubtful; see the notes after them.", "structure": {"cell": {"a": 4.756, "b": 6.635, "c": 7.817, "alpha": 102.7, "beta": 106.35, "gamma": 100.59}, "sites": [["Ru", "2i", 0.0399, 0.2886, 0.4217], ["Ru", "2i", 0.1372, 0.32, 0.0571], ["Ru", "2i", 0.3683, 0.0269, 0.2343], ["Al", "2i", 0.048, 0.643, 0.2681], ["Al", "2i", 0.4219, 0.6749, 0.0592], ["Si", "2i", 0.1891, 0.9771, 0.8884], ["Si", "2i", 0.2657, 0.0253, 0.5227], ["Si", "2i", 0.4589, 0.5848, 0.6484]], "relaxed_in": "r²SCAN", "starting_structure": "a guess, made by putting other elements into another crystal's structure, and relaxing or resizing it with learned potentials"}, "values": {"host_band_gap_eV": 0.6, "stable_charges": [1, 0, -1], "transition_levels": [{"charges": "+1/0", "above_valence_band_eV": 0.14, "below_conduction_band_eV": 0.46}, {"charges": "0/-1", "above_valence_band_eV": 0.35, "below_conduction_band_eV": 0.26}], "formation_energy_with_fermi_level_at_valence_band_top_eV": {"+2": 2.65, "+1": 2.59, "0": 2.73, "-1": 3.08, "-3": 4.51, "-4": 5.27}, "formation_energy_with_fermi_level_in_mid_gap_eV": 2.73, "growth_for_these_energies": {"favours_the_defect": "most", "chemical_potentials_from_elements_at_0_K_eV": {"Ru": -0.94}, "in_equilibrium_with": ["solid Ru₄AlSi₃ from our own calculations", "solid Ru₂AlSi from OQMD"]}, "opposite_growth": {"chemical_potentials_from_elements_at_0_K_eV": {"Ru": -1.56}, "in_equilibrium_with": ["solid RuAl₂ from the Materials Project", "solid RuSi₂ from the Materials Project"], "adds_to_formation_energy_eV": 0.62}, "unpaired_electrons": {"+1": 1, "0": null, "-1": 1}, "capture_of_a_carrier": {"charge_before": -1, "captures": "hole", "zero_phonon_line_eV": 0.35, "relaxation_energy_eV": 0.11, "mean_phonon_energy_meV": null, "huang_rhys_factor": null, "classical_barrier_to_nonradiative_capture_eV": null, "emission_peak_if_radiative_eV": 0.23, "emission_width_at_300_K_eV": 0.18}}, "ground_state": {"method": "r²SCAN", "program": "our DFT code", "energy_above_hull_meV_per_atom": 0, "magnetic_order": "none"}, "notes_on_the_results": {"notes": ["Aligned by the mean electrostatic potential, HSE06's valence-band top lies 0.27 eV below r²SCAN's, and its conduction-band bottom 0.13 eV above r²SCAN's, whose gap is 0.21 eV with the supercell's settings. Unless it is said below, a deep level stays put while those edges move, so its depth changes by that edge's shift.", "At a charge of +1, with one unpaired electron and 75% of the atoms' spin on four Ru, it has 4 Si at 2.28 to 2.47 Å and 2 Al at 2.33 to 2.60 Å, and one Al atom has moved 0.8 Å away from it. At a charge of 0, it has 4 Si at 2.26 to 2.47 Å and 2 Al at 2.31 to 2.59 Å, and one Al atom has moved 0.8 Å away from it. At a charge of −1, with one unpaired electron and 43% of the atoms' spin on two Ru, it has 4 Si at 2.26 to 2.45 Å and 2 Al at 2.32 to 2.57 Å, and one Al atom has moved 0.8 Å away from it.", "From its element at 0 K, whatever else that would form, it costs 0.94 eV less.", "At a charge of −1 the defect can capture a hole from the valence-band top, which frees 0.35 eV. The atoms then move, by 1.0 amu^½ Å in mass-weighted distance, and give 0.11 eV to phonons, so the emission peaks at 0.23 eV. Of that relaxation, 0.04 eV is the correction for the cell's size, mostly for the ions' polarisation beyond it. The motion and its forces are only those within the cell. They relax too little within the cell for the phonons' energy to be told from noise, but by a classical estimate the band is 0.18 eV wide at half its height at 300 K. As it came, that energy is 34 meV, for a Huang–Rhys factor of 3.3, which is only for information. The two states' parabolas cross 0.12 eV up, which is the classical barrier to capture without light. Any error in HSE06's gap passes into these energies. This isn't the light of a transition within Ru's own d or f shells, which wasn't calculated. With so little relaxation the barrier can't be told from noise either. In our tests in GaN, this method's emission peaks were 0.15 to 0.9 eV too low.", "Where Ru has a partly filled d or f shell, its levels are less sure, since r²SCAN misplaces such a shell. The spin isn't settled, since with two unpaired electrons the charge of 0 lies only about 0.11 eV higher than with none. Not every starting structure settled in the search for a distortion that traps an electron at a charge of +2, so a lower state at a charge of +1 may have been missed.", "These numbers aren't settled, and are only for information. With the Fermi level at the valence-band top, the formation energy came out at 3.79 eV at a charge of −2.", "At a charge of +2, −3 and −4, where it isn't stable, the last carriers may be the band's own, which only so small a cell holds near the defect. The level (+1/0) lies inside r²SCAN's own valence band, and would leave the gap if it moved with that edge to HSE06's. The charge 0 is stable by only 0.10 eV, which is within this method's error, so it may not be stable at all. Each charge's spin was chosen at a k-point that splits degenerate levels, and in PBEsol unless another came close there, so a higher one may be the true one. Only its likeliest places were calculated, so a lower one may have been missed. Only the nearest neighbours are listed, so longer bonds may be left out."], "on_the_method": {"known_error": "This sort of defect wasn't checked systematically, but donors' levels deeper than 0.1 eV were 0.4 eV from measured ones on average, and anion vacancies' 0.6 eV; formation energies were 0.5 eV off for Schottky and Frenkel pairs, nearly all in halides, and a like calculation of neutral oxygen vacancies was 0.8 eV off."}}, "run_times": {"this_property": ["Our DFT code, r²SCAN single point (16 atoms, 45 k-points): 10 s on 4 vCPUs (AMD EPYC).", "Our DFT code, HSE06 single point with band energies, 2 runs (16 atoms, 72 k-points): 4.1 min (bands at 5 k-points) and 4.9 min (bands at 7 k-points) on 16 vCPUs (AMD EPYC).", "Our DFT code, r²SCAN single point with band energies (16 atoms, 96 k-points, bands at 4 k-points): 7 s on 16 vCPUs (AMD EPYC).", "Our DFT code, r²SCAN DFPT permittivity and Born charges with their ground state (16 atoms, 45 k-points): 2.4 min on 16 vCPUs (AMD EPYC).", "Our DFT code, r²SCAN DFPT Γ-point phonons with their ground state (16 atoms, 45 k-points): 44 s on 16 vCPUs (AMD EPYC).", "pydefect, finite-size charge corrections, 25 runs: 2 to 3 s each on 4 vCPUs (AMD EPYC), summing to 73 s.", "Its runs, timed or not, include those on the perfect crystal, and any on an element, but not those behind its hull of competing phases."]}}